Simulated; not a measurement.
{"material": "amorphous Ga₀.₇Al₀.₃O₁.₅ on 4H-SiC", "family": "amorphous insulators on GaN and silicon carbide", "design": {"channel": "4H-SiC", "host": "Ga", "guest": "Al", "share": 0.3, "nitrogen": 0}, "what": "one cell of amorphous Ga₀.₇Al₀.₃O₁.₅", "formula": "Al15Ga35O75", "method": "Quenched from the melt with the learned potential PET-MAD, which also gave the vibrations, and relaxed with its cell in r²SCAN (our DFT code). The gap with vibrations is from one snapshot, so its difference from the gap at rest is noisy. A gap is at Γ. It passes over one filled level for every 20 anions, and up to as many empty ones that are spread over fewer than ten atoms. The optical permittivity is from r²SCAN in VASP.", "check_against_measurements": {"summary": "Barriers for holes were compared with 18 photoemission values from three groups, mostly of simple oxides on GaN. A change of insulator within one group's values was 0.63 eV off, against 1.03 eV for predicting no change, but among the metal oxides alone it was hardly better than predicting no change. Barriers for electrons failed the same check (1.6 eV off, no better than no change), and oxynitrides, the interface's own dipole and the other properties are unchecked.", "properties": {"barrier for holes": {"bar": "missed, with an error in a change of 0.63 eV, where 0.5 was allowed and predicting no change gives 1.03", "least_change_taken_as_resolved": "0.65 eV"}}, "failed": {"barrier for electrons": "an error in a change of 1.63 eV, against a bar of 0.50 and 1.60 for predicting no change"}}, "known_limit": "Against 12 measured cases on GaN and SiC, ten of this method's conduction edges were within about 0.8 eV, as often high as low. MgO's was about 3 eV too low, and that of an oxide of Al and Ti 1.5 eV too high. So a change in the barrier for electrons between insulators was no better than predicting none.", "caveats": ["By our own rule, a cell is partly crystallised if its cations' strongest Bragg peak is over half a perfect crystal's. Glassy ones have 0.15 to 0.4 of it, and some lie between.", "The hybrid's gaps of these glasses can miss those of real films by about 2 eV either way. Silica's is 9.9 eV against a measured 8.9 (Afanas'ev and Stesmans, 2000), and MgO's barriers on GaN are 2.3 eV for holes and 0.1 for electrons, against a measured 1.2 and 2.8 (Supardan and colleagues, 2019)."], "quench_ps": 14.1, "partly_crystallised": false, "density_g_cm3": 3.903, "optical_permittivity_zz": 2.836, "gap_ev": {"r2scan": 3.125, "hse06": 4.261, "dielectric_dependent_pbe0": 6.028, "dielectric_dependent_pbe0_with_vibrations": 5.735}, "cations": {"Al": {"anions_around": 4.333, "median_bond_angstrom": 1.789}, "Ga": {"anions_around": 4.314, "median_bond_angstrom": 1.87}}, "largest_force_left_ev_angstrom": 0.02, "structure_from_learned_potential": {"lattice_angstrom": [[11.967, 0.0, 0.0], [0.0, 11.967, 0.0], [0.0, 0.0, 11.967]], "sites_fractional": [["O", 0.7132, 0.6034, 0.8574], ["O", 0.2457, 0.6382, 0.4089], ["O", 0.5749, 0.6717, 0.568], ["O", 0.3196, 0.8682, 0.2927], ["Ga", 0.0141, 0.1048, 0.708], ["Ga", 0.6438, 0.954, 0.9661], ["Al", 0.1978, 0.7148, 0.5284], ["Ga", 0.7193, 0.0557, 0.4544], ["O", 0.3005, 0.3077, 0.6808], ["O", 0.9495, 0.7872, 0.3213], ["Ga", 0.4066, 0.6876, 0.0518], ["Ga", 0.1772, 0.2874, 0.7697], ["Ga", 0.2365, 0.8181, 0.9559], ["O", 0.6562, 0.1291, 0.3299], ["O", 0.9055, 0.3815, 0.5519], ["O", 0.2801, 0.6667, 0.9662], ["O", 0.2889, 0.429, 0.2939], ["Al", 0.7959, 0.5397, 0.7622], ["Ga", 0.1673, 0.3382, 0.0525], ["Al", 0.7848, 0.2154, 0.2807], ["O", 0.7655, 0.3947, 0.7443], ["Ga", 0.9686, 0.4941, 0.0563], ["Ga", 0.4679, 0.0188, 0.5809], ["Al", 0.8443, 0.814, 0.4231], ["O", 0.0595, 0.0137, 0.3301], ["Al", 0.3413, 0.4894, 0.1778], ["Ga", 0.6398, 0.3086, 0.7929], ["Ga", 0.5229, 0.2229, 0.4042], ["O", 0.4416, 0.3486, 0.4862], ["O", 0.6776, 0.4882, 0.5052], ["O", 0.529, 0.8945, 0.6917], ["O", 0.3721, 0.6349, 0.1952], ["O", 0.6465, 0.2859, 0.4859], ["Ga", 0.4766, 0.7758, 0.5936], ["O", 0.7939, 0.6817, 0.433], ["Ga", 0.943, 0.7026, 0.6209], ["O", 0.0428, 0.2762, 0.3971], ["O", 0.4408, 0.0967, 0.4455], ["Al", 0.4459, 0.1404, 0.9108], ["Ga", 0.5881, 0.1111, 0.1764], ["O", 0.7489, 0.9175, 0.4172], ["O", 0.0341, 0.5053, 0.3326], ["O", 0.4723, 0.9994, 0.2207], ["Ga", 0.2556, 0.0202, 0.7693], ["Ga", 0.5097, 0.455, 0.9803], ["Ga", 0.9927, 0.1244, 0.4049], ["Ga", 0.3465, 0.9432, 0.1547], ["O", 0.4806, 0.2595, 0.8368], ["Ga", 0.5885, 0.6749, 0.8769], ["O", 0.149, 0.1366, 0.769], ["O", 0.459, 0.7009, 0.7888], ["O", 0.6255, 0.0601, 0.587], ["O", 0.097, 0.8606, 0.938], ["O", 0.08, 0.6485, 0.583], ["O", 0.8787, 0.3701, 0.0181], ["O", 0.8416, 0.1502, 0.4144], ["O", 0.132, 0.7421, 0.2337], ["O", 0.491, 0.1642, 0.0492], ["Ga", 0.0633, 0.9234, 0.5603], ["O", 0.5301, 0.6084, 0.0092], ["Ga", 0.9481, 0.2254, 0.0613], ["Ga", 0.4143, 0.3788, 0.7599], ["Ga", 0.0833, 0.8679, 0.3181], ["O", 0.3705, 0.8365, 0.0483], ["O", 0.808, 0.6294, 0.6444], ["O", 0.8291, 0.3597, 0.3228], ["O", 0.0261, 0.0741, 0.5551], ["Al", 0.5676, 0.399, 0.5487], ["O", 0.9134, 0.5985, 0.1466], ["O", 0.4546, 0.8881, 0.4895], ["O", 0.3651, 0.0647, 0.6775], ["O", 0.6365, 0.3729, 0.9433], ["O", 0.1534, 0.8437, 0.4648], ["O", 0.9241, 0.214, 0.2132], ["Ga", 0.0504, 0.6036, 0.8112], ["O", 0.1853, 0.3707, 0.8966], ["O", 0.9057, 0.2024, 0.7553], ["O", 0.9439, 0.0023, 0.8046], ["Ga", 0.7784, 0.3771, 0.4649], ["Al", 0.8263, 0.1018, 0.8432], ["O", 0.5729, 0.8198, 0.9292], ["O", 0.4553, 0.4139, 0.1185], ["Al", 0.7063, 0.6307, 0.5317], ["O", 0.7382, 0.9722, 0.8437], ["O", 0.983, 0.7398, 0.7724], ["O", 0.0488, 0.383, 0.1458], ["O", 0.9411, 0.5022, 0.7728], ["Ga", 0.3383, 0.6224, 0.7247], ["Ga", 0.9122, 0.3518, 0.7121], ["Al", 0.2287, 0.5237, 0.9292], ["O", 0.219, 0.9972, 0.1041], ["Ga", 0.4304, 0.9635, 0.3621], ["Al", 0.3194, 0.3923, 0.5595], ["Al", 0.0515, 0.3549, 0.5247], ["Al", 0.2124, 0.1173, 0.028], ["O", 0.6976, 0.2401, 0.1595], ["O", 0.2461, 0.4742, 0.0699], ["O", 0.3091, 0.8848, 0.8337], ["Ga", 0.6323, 0.0276, 0.7408], ["Al", 0.9778, 0.3529, 0.2791], ["O", 0.2702, 0.2347, 0.1051], ["O", 0.3916, 0.4754, 0.8795], ["Ga", 0.9927, 0.6487, 0.2609], ["O", 0.6692, 0.0049, 0.0996], ["O", 0.2029, 0.5778, 0.7866], ["O", 0.6936, 0.1662, 0.7901], ["O", 0.9297, 0.841, 0.5505], ["O", 0.1851, 0.4186, 0.5045], ["Al", 0.0279, 0.8784, 0.8138], ["Ga", 0.4148, 0.265, 0.1371], ["O", 0.0715, 0.5562, 0.9575], ["O", 0.0654, 0.3224, 0.6682], ["O", 0.8293, 0.1669, 0.9775], ["Ga", 0.7409, 0.2961, 0.0264], ["O", 0.5554, 0.3915, 0.6929], ["O", 0.0869, 0.1944, 0.0108], ["Ga", 0.1833, 0.4982, 0.3718], ["Ga", 0.2771, 0.7213, 0.2826], ["Ga", 0.4603, 0.8677, 0.8281], ["O", 0.3028, 0.1044, 0.9111], ["O", 0.3206, 0.7314, 0.6128], ["O", 0.5228, 0.0204, 0.8681], ["O", 0.123, 0.9241, 0.7036], ["O", 0.3777, 0.5011, 0.6402], ["O", 0.4862, 0.2249, 0.259]]}, "structure_after_r2scan": {"lattice_angstrom": [[11.876, -0.121, 0.145], [-0.121, 11.87, -0.232], [0.145, -0.232, 12.216]], "sites_fractional": [["O", 0.7048, 0.5976, 0.8528], ["O", 0.2521, 0.6407, 0.4085], ["O", 0.575, 0.6715, 0.5647], ["O", 0.3135, 0.8731, 0.293], ["Ga", 0.0152, 0.1054, 0.709], ["Ga", 0.6417, 0.9573, 0.9582], ["Al", 0.2013, 0.718, 0.5279], ["Ga", 0.7174, 0.0599, 0.4512], ["O", 0.3007, 0.3072, 0.6776], ["O", 0.9542, 0.786, 0.3345], ["Ga", 0.4026, 0.6946, 0.049], ["Ga", 0.1747, 0.2904, 0.7658], ["Ga", 0.2369, 0.8225, 0.9525], ["O", 0.658, 0.1247, 0.3243], ["O", 0.9079, 0.3785, 0.5532], ["O", 0.276, 0.6708, 0.966], ["O", 0.2898, 0.4313, 0.2847], ["Al", 0.7939, 0.5382, 0.7588], ["Ga", 0.1673, 0.3387, 0.0479], ["Al", 0.7859, 0.2139, 0.2778], ["O", 0.7636, 0.3916, 0.7402], ["Ga", 0.9703, 0.4944, 0.0632], ["Ga", 0.4675, 0.0223, 0.5767], ["Al", 0.8461, 0.8121, 0.4341], ["O", 0.0673, 0.0147, 0.335], ["Al", 0.3404, 0.4932, 0.171], ["Ga", 0.6382, 0.3066, 0.7949], ["Ga", 0.5212, 0.2235, 0.4001], ["O", 0.4434, 0.3482, 0.4856], ["O", 0.682, 0.4825, 0.5143], ["O", 0.5291, 0.8939, 0.687], ["O", 0.3719, 0.6405, 0.1892], ["O", 0.6469, 0.2795, 0.4841], ["Ga", 0.4778, 0.7779, 0.5844], ["O", 0.7946, 0.6778, 0.437], ["Ga", 0.947, 0.7008, 0.6269], ["O", 0.0448, 0.2759, 0.3957], ["O", 0.4398, 0.0971, 0.4454], ["Al", 0.4432, 0.1391, 0.9146], ["Ga", 0.5873, 0.111, 0.1734], ["O", 0.7562, 0.9195, 0.4262], ["O", 0.0377, 0.5027, 0.3368], ["O", 0.4726, 0.9993, 0.2222], ["Ga", 0.2561, 0.019, 0.7707], ["Ga", 0.5078, 0.4541, 0.9784], ["Ga", 0.9937, 0.1228, 0.4099], ["Ga", 0.3424, 0.9488, 0.1578], ["O", 0.4755, 0.2598, 0.8433], ["Ga", 0.5822, 0.673, 0.8752], ["O", 0.151, 0.1383, 0.7672], ["O", 0.4561, 0.6989, 0.789], ["O", 0.6244, 0.0622, 0.5845], ["O", 0.1001, 0.8741, 0.9347], ["O", 0.0832, 0.6487, 0.5803], ["O", 0.8782, 0.3699, 0.0232], ["O", 0.8424, 0.153, 0.4118], ["O", 0.1337, 0.7373, 0.2399], ["O", 0.4883, 0.1617, 0.0508], ["Ga", 0.0635, 0.9235, 0.5642], ["O", 0.5246, 0.611, 0.006], ["Ga", 0.9441, 0.2245, 0.0598], ["Ga", 0.4128, 0.3747, 0.7621], ["Ga", 0.0895, 0.8675, 0.3255], ["O", 0.3669, 0.8443, 0.0467], ["O", 0.8082, 0.6291, 0.6468], ["O", 0.8316, 0.3589, 0.3253], ["O", 0.0226, 0.0733, 0.5575], ["Al", 0.5694, 0.3928, 0.5529], ["O", 0.9146, 0.5967, 0.1584], ["O", 0.4569, 0.8878, 0.4836], ["O", 0.3668, 0.0636, 0.6784], ["O", 0.6376, 0.3715, 0.9448], ["O", 0.1577, 0.8461, 0.4686], ["O", 0.9247, 0.212, 0.2093], ["Ga", 0.0485, 0.6044, 0.8187], ["O", 0.1819, 0.3715, 0.8946], ["O", 0.9067, 0.2039, 0.7576], ["O", 0.9441, 0.004, 0.8047], ["Ga", 0.7825, 0.3713, 0.4671], ["Al", 0.8239, 0.1022, 0.8402], ["O", 0.5698, 0.821, 0.9232], ["O", 0.4554, 0.4149, 0.1152], ["Al", 0.7083, 0.6277, 0.5362], ["O", 0.7353, 0.9714, 0.8345], ["O", 0.9856, 0.7397, 0.7764], ["O", 0.0498, 0.3841, 0.1461], ["O", 0.9397, 0.5037, 0.7704], ["Ga", 0.3357, 0.6252, 0.7208], ["Ga", 0.9124, 0.3506, 0.7098], ["Al", 0.2287, 0.5251, 0.9276], ["O", 0.2154, 0.0037, 0.114], ["Ga", 0.4295, 0.9628, 0.3608], ["Al", 0.3218, 0.393, 0.5616], ["Al", 0.0546, 0.3547, 0.5238], ["Al", 0.2087, 0.1154, 0.0309], ["O", 0.6985, 0.2406, 0.1604], ["O", 0.2463, 0.4783, 0.065], ["O", 0.3086, 0.8815, 0.8283], ["Ga", 0.6298, 0.025, 0.7353], ["Al", 0.9815, 0.3511, 0.2797], ["O", 0.2694, 0.2389, 0.1011], ["O", 0.3908, 0.4745, 0.8801], ["Ga", 0.9942, 0.6458, 0.2715], ["O", 0.6668, 0.0049, 0.0919], ["O", 0.2017, 0.5778, 0.7884], ["O", 0.6927, 0.1648, 0.7873], ["O", 0.9295, 0.8379, 0.5599], ["O", 0.1908, 0.4188, 0.5022], ["Al", 0.029, 0.8823, 0.8146], ["Ga", 0.414, 0.2663, 0.141], ["O", 0.0681, 0.5568, 0.9594], ["O", 0.0675, 0.3222, 0.6636], ["O", 0.8246, 0.1665, 0.9744], ["Ga", 0.7376, 0.2962, 0.0281], ["O", 0.5538, 0.3798, 0.6932], ["O", 0.0849, 0.192, 0.0093], ["Ga", 0.1885, 0.4972, 0.3732], ["Ga", 0.2791, 0.7214, 0.2839], ["Ga", 0.4605, 0.8646, 0.8222], ["O", 0.299, 0.098, 0.9136], ["O", 0.3228, 0.7323, 0.6114], ["O", 0.5212, 0.0205, 0.8659], ["O", 0.1244, 0.9242, 0.7032], ["O", 0.3825, 0.5016, 0.6421], ["O", 0.4856, 0.2268, 0.2585]]}, "run_times": ["r²SCAN and HSE06 on the channel's crystal in our DFT code (8 atoms): 8 s on 16 vCPUs (Intel Xeon).", "melt, quench and vibrations of the glass with PET-MAD, 6 runs (125 atoms): 1,262 to 3,240 s each on 4 vCPUs (AMD EPYC, Intel Xeon).", "r²SCAN relaxation of the glass in our DFT code, 6 runs (125 atoms): 113 to 561 s each on 16 vCPUs (AMD EPYC, Intel Xeon).", "levels of the glass in our DFT code, once with HSE06 and twice with dielectric-dependent PBE0, 6 runs (125 atoms): 274 to 1,217 s each on 16 vCPUs (AMD EPYC, Intel Xeon).", "melt and quench of the insulator on the channel with PET-MAD, 10 runs (295 atoms): 711 to 2,406 s each on 16 vCPUs (AMD EPYC, Intel Xeon).", "r²SCAN relaxation of the stack in our DFT code, 10 runs (391 atoms): 195 to 609 s each on 16 vCPUs (AMD EPYC, Intel Xeon)."]}